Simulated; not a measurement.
{"formula": "MnIn12", "space_group": "Im-3", "property": "relaxed structure and formation energy", "method": {"name": "r²SCAN", "program": "dft", "known_error": "On magnetic metals in our tests, it missed measured formation enthalpies by 0.08 eV per atom and volumes by 2% on average. Its competing phases and elements may have used any of our builds. Put on one zero, their energies agreed within 0.13 meV per atom in nine of ten, but about one magnetic run in fifty ended in another state."}, "notes": ["A learned potential took the relaxation's first steps, and DFT finished it. No distortion of lower symmetry was looked for, except any that an order of spins or orbitals brings, so the crystal may be unstable against one.", "The hull is built from a list of measured and predicted phases of these elements, in the same method. Most of those were relaxed by a learned potential and then loosely by DFT, which in a few left the potential's cell as it was.", "In our tests the cohesive energies of 22 transition metals missed by 0.4 eV per atom on average, and a compound carries its elements' errors in proportion.", "The states at the Fermi level are averaged over about 0.1 eV.", "Our list of phases has no other structure of this formula, so none was compared.", "r²SCAN can give a metal moments that are too large, or that the real one lacks, and can choose the wrong order."], "caution": "Some of these results are doubtful; see the notes after them.", "values": {"formation_energy_eV_per_atom": -0.003, "energy_above_hull_meV_per_atom": 24, "cohesive_energy_eV_per_atom": 2.47, "band_gap_eV": 0.0, "states_at_fermi_level_per_eV_per_atom": 0.39, "unenhanced_sommerfeld_coefficient_mJ_per_K2_per_mol_of_atoms": 0.91, "density_g_per_cm3": 7.36, "volume_Å3_per_atom": 24.88, "magnetic_order": "antiferromagnetic", "kind_of_order_is_decided_in_this_method": false, "net_moment_μB_per_formula_unit": 0.0, "dimensions_of_bonding": 3, "is_polar": false, "nearest_neighbours_Å": {"Mn–In": 3.11}, "neighbours": {"Mn": "12 In at 3.11 Å [icosahedron]", "In": "1 Mn at 3.11 Å and 10 In at 3.18 to 3.33 Å"}, "lowest_mixture_of_other_formulas": [{"formula": "In", "space_group": "Cmce", "share_of_atoms": 0.615, "formation_energy_eV_per_atom": -0.019, "lies_below_the_elements_reference": true, "structure_is_by_analogy": true}, {"formula": "MnIn4", "space_group": "Im-3m", "share_of_atoms": 0.385, "formation_energy_eV_per_atom": -0.039, "structure_is_by_analogy": true}], "energy_above_that_mixture_meV_per_atom": 24}, "structure": {"cell": {"a": 8.648}, "sites": [["Mn", "2a", 0, 0, 0], ["In", "24g", 0, 0.1863, 0.3074]], "relaxed_in": "r²SCAN", "before_relaxation": {"source": "a guess, made by putting other elements into another crystal's structure, and relaxing or resizing it with learned potentials", "space_group": "Im-3", "cell": {"a": 8.685}, "sites": [["Mn", "2a", 0, 0, 0], ["In", "24g", 0, 0.1875, 0.3073]]}}, "notes_on_the_results": {"notes": ["The formation energy is relative to antiferromagnetic δ-Mn (lower in r²SCAN than its usual form) and tetragonal In.", "The relaxed crystal is itself among the listed phases, one built by analogy with a form of MnAl₁₂.", "The magnetic order is undecided, since the orders that were compared may have ended in different structures or states."]}, "run_times": {"relaxation_and_ground_state": ["The learned potential PET-OMat, first guess at the structure, which DFT may not use (13 atoms): 8 s on 4 vCPUs (AMD EPYC).", "r²SCAN single point, 4 runs (13 atoms, spin-polarised): from 8 s (3×3×3 k-mesh) to 14 s (5×5×5 k-mesh, light settings) on 4 vCPUs (AMD EPYC), summing to 45 s.", "r²SCAN single point, 4 runs (spin-polarised): from 7 s (26 atoms, 54 k-points, light settings) to 13 s (26 atoms, 128 k-points) on 16 vCPUs (AMD EPYC), summing to 41 s.", "r²SCAN relaxation, 2 runs (spin-polarised, 4 steps): 8 s (13 atoms, 5×5×5 k-mesh) and 18 s (26 atoms, 128 k-points) on 16 vCPUs (AMD EPYC).", "r²SCAN single point with band energies (26 atoms, 128 k-points, bands at 35 k-points, spin-polarised): 24 s on 16 vCPUs (AMD EPYC).", "Together these used 28 vCPU-minutes."]}}